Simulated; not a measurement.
{"fragment": "Cl", "formula": "Cl", "covered_by": "Si*, 25 in the cell, or 18.4 a nm²", "face": "C54-TiSi₂(111)", "about": "Part of a network of reactions for the thermal atomic layer deposition of TiSi2 on itself. The slab was cut from the crystal at rev-vdW-DF2's lattice (a = 4.805, b = 8.267, c = 8.541 Å), and is 6.9 Å thick, with its lowest 42% of atoms held and Si outermost. In rev-vdW-DF2 it had the lowest surface energy of 26 endings of 9 low-index faces that aren't polar, each in its smallest cell, at chemical potentials midway between those of the film's equilibria with its two neighbouring solids. In rev-vdW-DF2's tests of this slab with Cl, CO and an adatom, a finer k-mesh than the energies' moved an energy of adsorption by up to 0.01 eV (1.1%), a wider cell (where the site was the same) by 0.006 eV (0.5%), and more held layers by 0.04 eV (3.5%), where the percentages are of those energies' mean size. The film is taken to be this form of the crystal, though it may grow in another, or be amorphous.", "method": "Plane-wave PAW DFT in our DFT code. rev-vdW-DF2 made the structures and vibrations, from starts that learned potentials proposed, and r²SCAN+rVV10, optB88-vdW and RPBE are single points on those structures. optB88-vdW is close kin to rev-vdW-DF2, so their agreement shows little. RPBE has no dispersion, so it binds large fragments too weakly, to the slab and to each other. A star marks what is adsorbed. Energies are electronic, with no zero-point energy unless they say so. PET-MAD ran with D3 dispersion. The slab is Ti24Si48, with its lowest 30 atoms held, in a cell of 1.36 nm² by 25 Å, with a dipole correction. Its k-mesh is 2×2 shifted for structures and 3×3 for energies, which are extrapolated from a Gaussian smearing of 0.2 eV. Each energy had a search for lower electronic states. rev-vdW-DF2's also tested for a magnet, and the other methods have spin only where it found one. In a bond or a structure the slab's atoms are marked (s) and the layer's (l), and z is from the slab's highest atom under the layer alone. Atoms count as bonded within 1.22 times the sum of their covalent radii plus 0.1 Å, and hollows of different stacking aren't told apart. Wavenumbers are with the slab held still, so by the reduced mass the stretch of a bond to one of its atoms is too low, by up to about half where that atom is much the lighter. The layer is held still too, so the stretch of a heavy atom's bond to one of its light atoms can be several times too low. The layer serves as the surface. Its atoms stay near their places in the lowest arrangement found in which all touch the slab, and none of the slab's moves by over about 1.8 Å. Each energy is taken against that layer alone. Whatever the equation names is added to the whole layer. Whether such a layer would form, or last at a process's temperature, isn't tested here.", "the_layer_alone_in_rev-vdW-DF2": {"copies_by_their_bonds": {"Si to 1 Si": 7, "Si to 2 Si and 1 Ti": 4, "no bond to the slab": 4, "Si to 4 Si and 2 Ti": 3, "Si to 1 Si and 1 Ti": 2, "Si to 3 Si and 1 Ti": 2, "Si to 2 Si and 2 Ti": 2, "Si to 3 Si and 2 Ti": 1}, "contacts_of_bonding_length_between_copies": {"Si–Si": 42}, "it_rebuilds_the_face": "It moves atoms of the slab by up to about 1.3 Å."}, "known_errors": ["Against 9 binding energies of H, O and small molecules on Ru, Rh and Ir, derived from measurements, the mean absolute error was 0.33 eV (29% of the mean size) in rev-vdW-DF2, 0.49 (43%) in r²SCAN+rVV10, 0.33 (29%) in optB88-vdW and 0.29 (25%) in RPBE. In rev-vdW-DF2, all of them were too strong. RPBE's error is mostly that of NH₃ and two alkanes, which it binds too weakly or not at all. In rev-vdW-DF2, 7 differences between them of over 0.2 eV (0.61 on average) were 25% off, and 100% had the right sign. So rev-vdW-DF2 missed our pass mark (0.2 eV and 25%, with differences under 50% off and 85% right in sign). Trends between faces are barely tested. No measured case had a halogen, a precursor or a large ligand, or was on Mo or a compound.", "That check is of clean faces. Among spectators only two values were checked, water's binding among O on Ru and CO's barrier to burning among O on Rh (with 0.44 of a layer, against the measured 0.5), and the mean absolute error was 0.18 eV (20% of the mean size) in rev-vdW-DF2, 0.33 (37%) in r²SCAN+rVV10, 0.18 (21%) in optB88-vdW and 0.27 (30%) in RPBE. These are too few for a pass.", "A lower arrangement may exist. A fragment that is no step's reactant has seldom had such a start.", "Of 161 random states and tops on covered faces, a search twice as long from another seed found one lower by over 0.1 eV for 29 (18%), by 1.12 eV at most, and only a higher one for 25. It found one for 1 of the 2 that had none.", "In 14 random cases with no spin in the narrower cells, VASP's r²SCAN+rVV10 gave the saddles' heights over their two ends within 0.008 eV of this program's on average (1.0% of their mean size), and 0.04 eV at worst."], "search": "The learned potential PET-MAD relaxed 32 starts. Another learned potential relaxed the lowest again, with more starts. DFT relaxed 4 of the proposed structures.", "reaction": "Cl(g) → Cl*", "its_energy_eV": {"covered": {"r²SCAN+rVV10": -4.1, "optB88-vdW": -4.33, "RPBE": -3.58, "signs": "agree"}, "clean": {"rev-vdW-DF2": -3.3, "r²SCAN+rVV10": -3.32, "optB88-vdW": -3.25, "RPBE": -2.87}}, "rise_from_the_clean_face_eV": {"r²SCAN+rVV10": -0.79, "optB88-vdW": -1.07, "RPBE": -0.71, "signs": "agree"}, "in_rev-vdW-DF2": {"bonded": "Cl to 1 Si", "bonded_on_the_clean_face": "Cl to 1 Si and 1 Ti", "bonds_to_the_slab_Å": {"Cl1–Si(l)": [2.09]}, "bader_charge_e": -0.74, "work_function_eV": {"the_layer_alone": 4.62, "with_it": 4.9}, "structure_Å": "Cl1 0.00 0.00 4.68; Si(l) 0.79 0.52 2.82"}, "doubts": ["Some of these results are doubtful; see the notes after them."], "notes_on_the_results": {"doubts": ["Cl* moves distant atoms of the slab or the layer by up to 1.31 Å, so its energy may include a change of the face itself.", "In rev-vdW-DF2 3 of 4 starts of Cl* didn't stay as they were. The lowest of those moved an atom of the surface by 1.8 Å, 0.46 eV below the given state, which may be short-lived.", "The layer itself may not last. In rev-vdW-DF2 a structure of it in which a copy rose out of contact with the slab lay 0.59 eV lower, and was set aside."]}, "run_times": ["a search for a fragment's layers with the learned potential PET-MAD (102 atoms): 2,171 s on 16 vCPUs (AMD EPYC).", "anneals by molecular dynamics, and relaxations with a learned potential, and not DFT (97 atoms): 105 s on one shared H100.", "relaxations with a learned potential, and not DFT, 2 runs (97 to 98 atoms): 3 to 8 s each on one shared H100.", "rev-vdW-DF2 relaxation of a slab in our DFT code, 9 runs (97 to 98 atoms): 125 to 440 s each on 16 vCPUs (AMD EPYC, Intel Xeon).", "rev-vdW-DF2 single point on a slab in our DFT code, with a search for lower electronic states, 4 runs (97 to 98 atoms): 18 to 316 s each on 16 vCPUs (AMD EPYC).", "a search for a fragment's poses with the learned potential PET-MAD (98 atoms): 174 s on 16 vCPUs (Intel Xeon).", "r²SCAN+rVV10 single point on a slab in our DFT code, with a search for lower electronic states, 2 runs (97 to 98 atoms): 192 to 391 s each on 16 vCPUs (Intel Xeon).", "optB88-vdW single point on a slab in our DFT code, with a search for lower electronic states, 2 runs (97 to 98 atoms): 48 to 52 s each on 16 vCPUs (AMD EPYC, Intel Xeon).", "RPBE single point on a slab in our DFT code, with a search for lower electronic states, 2 runs (97 to 98 atoms): 50 to 63 s each on 16 vCPUs (Intel Xeon).", "rev-vdW-DF2 force constants of an adsorbate by finite differences in our DFT code (98 atoms): 252 s on 16 vCPUs (Intel Xeon)."]}